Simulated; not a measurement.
{"formula": "Sr(ClO2)2", "space_group": "Ccce", "property": "effective masses", "method": {"name": "r²SCAN+rVV10 without spin–orbit coupling or phonons, as the bare bands' conductivity masses, averaged over each edge's carriers at 300 K", "program": "The DFT code and BoltzTraP2 26.3.1", "known_error": "We have no test on bands as narrow as its holes', whose masses depend strongly on the functional, and whose real carriers often hop as small polarons, while in our tests the electrons' masses of 12 semiconductors were 8% off HSE06's."}, "notes": ["The layers lie in the ac plane.", "A carrier's mass is the harmonic mean over directions.", "The distance to the next band is the least at one k-point, among the states within 0.1 eV of the edge.", "Coordinates of k are in the reciprocal axes of the conventional cell.", "The remaining notes are on the crystal's structure and ground state.", "The gap in r²SCAN+rVV10 is typically 20 to 30% too narrow, by our tests."], "values": {"electron_mass_mₑ": 0.73, "electron_masses_by_direction_mₑ": {"along a": 0.64, "along c": 0.64, "along b": 1.0}, "electron_mass_within_layers_mₑ": 0.64, "electron_density_of_states_mass_mₑ": 0.73, "effective_density_of_conduction_states_at_300_K_per_cm3": 1.6e+19, "conduction_bottom_at": "zone-boundary point k = (0, 1, 0)", "distance_to_the_next_conduction_band_eV": 0.99, "hole_mass_mₑ": 3.0, "hole_masses_by_direction_mₑ": {"along a": 2.0, "along b": 2.8, "along c": 8.8}, "hole_mass_within_layers_mₑ": 3.2, "hole_density_of_states_mass_mₑ": 5.4, "effective_density_of_valence_states_at_300_K_per_cm3": 3.2e+20, "valence_top_at": "near k = (0, 0, 0.26)", "distance_to_the_next_valence_band_eV": 0.0}, "structure": {"origin_choice": 2, "cell": {"a": 5.951, "b": 12.259, "c": 5.904}, "sites": [["Sr", "4a", 0, 0.25, 0.25], ["Cl", "8f", 0, 0.5713, 0.25], ["O", "16i", 0.1566, 0.1441, 0.5975]], "relaxed_in": "r²SCAN+rVV10", "starting_structure": "a measured one from the Crystallography Open Database"}, "ground_state": {"method": "r²SCAN+rVV10", "program": "dft", "energy_above_hull_meV_per_atom": 278, "magnetic_order": "none"}, "notes_on_the_results": {"notes": ["The remaining notes are on the crystal's structure and ground state.", "Its volume ends 6% smaller than in the measured structure from which it began. The calculation leaves out thermal and zero-point expansion."]}, "run_times": {"this_property": ["r²SCAN+rVV10 single point with band energies, 5 runs (14 atoms, 48 k-points): from 6 s (bands at 58 k-points) to 17 s (bands at 320 k-points) on 16 vCPUs (AMD EPYC), summing to 58 s.", "r²SCAN+rVV10 single point with band energies (14 atoms, 48 k-points, bands at 1 k-point): 10 s on 4 vCPUs (AMD EPYC).", "BoltzTraP2, band interpolation and Boltzmann transport (14 atoms, 5 bands, 542 irreducible k-points): 5 s on 4 vCPUs (AMD EPYC).", "Together these used 16 vCPU-minutes."]}}